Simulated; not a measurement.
{"formula": "Ca2NbO3N", "space_group": "Cmc2_1", "property": "refractive index and optical absorption", "method": {"name": "r²SCAN by independent particles, moved to HSE06's gap, without excitons, local fields, phonons or spin–orbit coupling", "program": "dft", "known_error": "In our tests on 54 crystals with direct gaps over 1.2 eV, it missed the refractive index measured below the gap by 3% on average, while Abbe numbers were about a quarter too high, and absorption near the edge was often only half the measured."}, "notes": ["The onsets share the error of HSE06's gap. In our tests on 35 oxides of early transition metals to which it gave over 4 eV, HSE06's gap was always wider than the measured one, mostly an edge of absorption, by 1.0 eV on average.", "Coordinates of k are in the reciprocal axes of the conventional cell.", "The remaining notes are on the crystal's structure and ground state.", "In a wide-gap oxide of Ti, V, Nb, Ta, Mo or W, the gap in r²SCAN is typically 0 to 15% below the measured edge of absorption, by our tests."], "values": {"refractive_index_at_long_wavelengths": 2.1, "electronic_permittivity": 4.42, "refractive_index_at_589_nm": 2.17, "refractive_index_at_589_nm_by_polarisation": {"along a": 2.06, "along b": 2.23, "along c": 2.21}, "birefringence_at_long_wavelengths": 0.15, "birefringence_at_589_nm": 0.174, "abbe_number": 23, "onset_of_direct_absorption_at_1_per_μm_eV": 4.46, "onset_above_band_gap_eV": 0.09, "onset_of_direct_absorption_at_10_per_μm_eV": 4.53, "direct_absorption_at_589_nm_per_μm": 0, "efficiency_of_an_ideal_solar_cell_0.5_μm_thick_by_direct_absorption_percent": 0.0}, "structure": {"cell": {"a": 11.104, "b": 6.1, "c": 5.836}, "sites": [["Ca", "8b", 0.148, 0.155, 0], ["Nb", "4a", 0, 0.3088, 0.4592], ["O", "4a", 0, 0.08, 0.7026], ["O", "8b", 0.1695, 0.2167, 0.398], ["N", "4a", 0, 0.4299, 0.1207]], "relaxed_in": "r²SCAN", "starting_structure": "a guess, made by putting other elements into another crystal's structure, and relaxing or resizing it with learned potentials"}, "ground_state": {"method": "r²SCAN", "program": "dft", "energy_above_hull_meV_per_atom": 2, "magnetic_order": "none"}, "notes_on_the_results": {"notes": ["Every transition is moved up by 0.85 eV, which makes the least direct gap 4.46 eV, as in HSE06. The band gap in HSE06 is 4.37 eV, and without phonons nothing is absorbed between the two.", "The transition across r²SCAN's least direct gap, at the zone-boundary point k = (1, 0, 0), is weak: its Kane energy 2|p|²/m is 0.60 eV, as a mean over polarisations (0.00 along a, 0.00 along b and 1.8 along c). The first transition at that point whose mean Kane energy is 1 eV or more lies 0.51 eV higher. But absorption is strong just above that gap, so the transition across the least direct gap doesn't describe the edge.", "Some polarisation reaches 1 per μm at 4.46 eV, and at 4.75 eV all of them do, a spread of 0.30 eV. By axis, it is first reached at 4.75 eV along a, 4.53 eV along b and 4.46 eV along c.", "Up to 11 eV, the mean ε₂, smoothed, has 5 peaks, of which the lowest in energy and the most prominent are 4.1 at 5.0 eV, 5.5 at 5.9 eV, 6.6 at 6.6 eV and 5.4 at 8.3 eV."]}, "run_times": {"this_property": ["HSE06 single point with band energies (14 atoms, 36 k-points, bands at 5 k-points): 20 s on 16 vCPUs (AMD EPYC).", "r²SCAN single point with independent-particle optics, 2 runs (14 atoms, 96 k-points): 26 s (1 k-point for the optics, 55 empty bands) and 3.2 min (73 empty bands) on 4 vCPUs (AMD EPYC).", "Together these used 20 vCPU-minutes."]}}